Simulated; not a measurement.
{"material": "amorphous SiO₂/largely crystalline HfO₂ with an oxide layer of 50% Ac and 50% P", "family": "dipole layers between amorphous silica and largely crystalline hafnia", "design": {"dopant": "P", "codopant": "Ac", "share": 50}, "added_cations_1e14_per_cm2": {"Ac": 3.63, "P": 3.63}, "method": "Learned potentials made this structure. NEP89 quenched the two films, and PET-MAD relaxed them, and then, with every mass set to 25 u, melted the middle of the stack at 5000 K, held it at 3200 K for 4.5 ps, cooled it to 1400 K in 9 ps and then to 100 K, and relaxed it. r²SCAN at 500 eV (PAW, Γ point, dipole correction) then relaxed it for up to 12 steps, towards 0.12 eV/Å. Atoms tagged 0 stayed where the potentials put them, and those tagged 2 moved as one body. The undoped stacks' and crystalline oxides' values were calculated beforehand in the DFT code, with the same PAW files. A threshold shift is the vacuum step of a blank, which is the same stack with a layer of HfO₂, less this stack's. In trials with P alone, no chain of bonds joined the silica to the hafnia in 3 of 16 cells. The shift of such a cell is that of two separate faces with the oxide between them, and not of a bonded gate stack.", "check_against_measurements": "This method missed its check: for six elements, differences between mean shifts were 0.32 V off, where 0.25 was allowed and predicting no change gives 0.44. That supports a large change's direction, and not its size. The other quantities are unchecked. No measured shift was compared for Ac. No measured shift was compared for P.", "limits": "There is no silicon channel, gate metal or fixed charge, and the layer was put at the interface by hand. The potentials have no explicit long-range electrostatics. PET-MAD's energies favour large dipoles more than r²SCAN's do, so it probably exaggerates differences between layers. The slab's free faces can set its gap. The melt's height is fixed by an assumed volume for each oxide, which the added thickness mostly repeats.", "note": "This is one small glass. Its step scatters from glass to glass by 0.6 to 1.2 V, depending on the layer, so only the mean of many is a prediction. A state's shares are as the DFT code divides it among the atoms, and another division would give other shares.", "zero_of_the_shifts": "The blank only adds HfO₂ to HfO₂, which should shift nothing, yet its vacuum step lies 0.26 ± 0.05 V from that of the stack with no layer, for an unknown cause. So the zero of these shifts is unsure by about that much, and those from the blank were mostly more negative than the measured ones.", "threshold_shift_of_all_cells_V": {"mean": -0.328, "standard_error": 0.091, "cells": 127, "mean_from_the_stack_with_no_layer": -0.067}, "r2SCAN": {"vacuum_step_hafnia_less_silica_eV": -1.333, "slab_gap_eV": 3.837, "highest_filled_state_shares": {"O": 0.96, "Si": 0.0, "Hf": 0.0, "P": 0.01, "Ac": 0.02}, "lowest_empty_state_shares": {"O": 0.39, "Si": 0.0, "Hf": 0.6, "P": 0.0, "Ac": 0.0}, "threshold_shift_V": -0.255, "largest_force_left_eV_per_angstrom": 0.311, "dopants": {"Ac": {"effective_coordination_number": 5.74, "oxygen_bond_angstrom": 2.531, "share_of_its_oxygens_on_Si": 0.12, "share_of_its_oxygens_on_Hf": 0.72}, "P": {"effective_coordination_number": 3.86, "oxygen_bond_angstrom": 1.539, "share_of_its_oxygens_on_Si": 0.0, "share_of_its_oxygens_on_Hf": 0.43}}, "Si_O_Si_bridges": 47, "oxygens_on_one_Si": 2, "O_O_bonds": 0}, "structure_from_the_learned_potentials": {"cell_angstrom": [10.5, 10.5, 30.0], "elements": "O Si O O Si O O O O O O O Si Si O O Si Si O O Si O O O O O O Si Si O Si Si O Si Si Si O Si O O O Si Si O O O O O Si Si O O Si Si O O O O O O Si O O O O Si O O O O Si O O O O Hf O O Hf O O O O O O O Hf O O O O O O Hf O O O O Hf O O O Hf Hf O O Hf Hf O O O O O O O O Hf O Hf O Hf Hf O Hf O Hf O Hf O Hf Hf O Hf O O Hf O Hf Hf O O Hf O Hf O P O O O Ac O O P O Ac O P O O O O O Ac Ac P O O O", "tags": "111010100010011100000100100111111011000101011111000100100001010010110010122222112211112221212122112212111122211111121222122221212111212122211211111111111111111111111111", "positions_angstrom": [[2.213, 5.332, 10.045], [1.924, 7.959, 11.917], [9.676, 2.204, 11.774], [10.174, 3.996, 5.169], [5.704, 1.588, 11.68], [6.128, 1.006, 5.647], [5.543, 1.581, 10.064], [4.032, 7.667, 8.27], [0.287, 7.834, 7.485], [8.171, 8.088, 7.834], [4.892, 0.327, 12.314], [9.475, 1.37, 5.56], [5.433, 10.312, 6.541], [3.334, 4.27, 9.455], [9.817, 8.435, 9.805], [8.982, 10.17, 11.532], [9.619, 8.668, 8.235], [2.504, 10.096, 6.803], [2.319, 4.42, 5.547], [2.261, 8.677, 6.001], [0.765, 8.012, 5.94], [6.85, 7.075, 9.872], [1.303, 0.606, 6.43], [10.314, 9.224, 5.33], [8.384, 7.61, 11.903], [5.412, 8.695, 6.224], [7.575, 3.194, 5.471], [2.38, 5.074, 13.008], [4.588, 9.3, 11.854], [4.755, 4.523, 10.182], [6.873, 7.143, 11.484], [8.568, 1.201, 11.207], [10.314, 4.146, 9.768], [4.936, 7.294, 6.966], [5.18, 4.589, 11.753], [1.248, 4.069, 10.492], [6.409, 2.52, 7.773], [6.594, 1.3, 8.834], [6.242, 6.45, 7.413], [2.385, 2.984, 9.965], [8.523, 5.543, 8.393], [9.516, 8.682, 11.372], [10.264, 0.127, 6.214], [8.042, 1.256, 9.62], [1.31, 4.095, 12.16], [3.209, 8.756, 12.554], [6.418, 5.627, 11.966], [5.795, 8.208, 12.134], [9.132, 2.937, 5.877], [0.816, 5.0, 5.801], [6.099, 10.469, 8.024], [2.21, 7.962, 10.309], [6.217, 2.586, 6.148], [9.75, 4.507, 8.267], [1.836, 6.564, 12.767], [9.269, 3.171, 7.482], [0.504, 5.069, 7.399], [4.152, 6.164, 6.09], [0.719, 6.55, 5.237], [4.38, 9.339, 10.251], [3.755, 4.588, 6.32], [3.954, 5.2, 12.63], [2.544, 9.824, 8.395], [3.454, 4.271, 7.884], [0.437, 8.558, 12.15], [7.463, 6.754, 8.406], [5.284, 3.054, 12.268], [7.24, 1.447, 12.12], [3.888, 0.28, 6.4], [4.923, 3.544, 5.822], [3.264, 8.673, 9.288], [9.679, 10.195, 7.677], [1.356, 7.698, 21.064], [2.696, 2.474, 22.811], [10.47, 2.466, 23.006], [4.1, 7.716, 23.301], [2.728, 0.718, 24.762], [7.98, 0.718, 24.762], [10.061, 0.664, 19.197], [3.379, 2.806, 18.879], [10.464, 5.963, 23.01], [7.974, 4.217, 24.777], [0.945, 9.779, 19.785], [3.862, 4.27, 21.022], [10.149, 0.622, 17.124], [6.487, 9.187, 18.905], [9.347, 4.213, 23.301], [2.724, 4.215, 24.772], [0.289, 0.711, 24.821], [8.665, 6.713, 18.882], [2.687, 5.96, 22.814], [6.539, 7.791, 21.002], [7.937, 5.961, 22.816], [7.778, 6.142, 20.7], [7.947, 2.477, 22.816], [10.47, 9.461, 23.002], [6.512, 0.626, 20.791], [3.633, 6.151, 19.093], [1.438, 2.466, 24.394], [7.977, 7.714, 24.767], [1.252, 4.254, 20.935], [5.535, 7.721, 24.831], [5.116, 7.611, 19.48], [7.761, 8.057, 17.567], [6.544, 5.401, 15.191], [8.585, 4.258, 20.918], [4.1, 4.217, 23.301], [6.689, 2.469, 24.398], [5.216, 9.465, 23.009], [6.163, 5.706, 19.611], [9.098, 0.653, 21.105], [8.948, 9.316, 19.04], [9.131, 7.735, 21.18], [0.876, 2.05, 19.559], [1.03, 3.45, 16.724], [0.285, 7.714, 24.826], [4.691, 4.372, 19.029], [5.54, 0.717, 24.824], [9.352, 7.712, 23.298], [5.533, 4.217, 24.83], [7.654, 9.479, 20.693], [4.106, 0.719, 23.297], [2.725, 7.714, 24.768], [6.684, 5.966, 24.401], [5.221, 2.47, 23.008], [7.631, 2.36, 20.659], [5.213, 5.969, 23.015], [10.487, 7.866, 19.561], [2.694, 9.464, 22.813], [2.306, 5.935, 20.681], [2.804, 3.232, 16.168], [8.648, 2.13, 18.988], [1.436, 9.461, 24.393], [3.888, 7.67, 21.197], [7.946, 9.464, 22.814], [2.41, 2.668, 20.677], [0.282, 4.213, 24.827], [9.357, 0.713, 23.296], [6.687, 9.466, 24.395], [6.072, 2.955, 19.532], [5.837, 7.37, 17.371], [1.433, 5.961, 24.398], [3.792, 9.163, 19.107], [2.636, 9.332, 20.739], [0.843, 6.106, 19.179], [8.035, 5.344, 15.585], [9.305, 0.836, 14.776], [2.358, 1.435, 14.881], [2.212, 10.096, 16.676], [4.54, 6.592, 15.609], [2.224, 7.753, 15.712], [3.921, 1.418, 16.632], [9.57, 10.398, 15.914], [4.129, 9.909, 15.059], [4.984, 0.768, 18.86], [4.167, 4.53, 16.917], [3.219, 0.401, 15.661], [8.348, 9.569, 16.3], [2.369, 4.435, 14.496], [0.616, 8.332, 17.58], [8.391, 6.791, 16.076], [0.224, 9.373, 15.385], [10.166, 2.942, 13.965], [10.073, 4.178, 18.494], [1.355, 8.777, 16.357], [8.897, 4.908, 14.376], [8.354, 4.364, 16.726], [3.461, 0.752, 21.004]]}, "structure_after_r2SCAN": {"cell_angstrom": [10.5, 10.5, 30.0], "elements": "O Si O O Si O O O O O O O Si Si O O Si Si O O Si O O O O O O Si Si O Si Si O Si Si Si O Si O O O Si Si O O O O O Si Si O O Si Si O O O O O O Si O O O O Si O O O O Si O O O O Hf O O Hf O O O O O O O Hf O O O O O O Hf O O O O Hf O O O Hf Hf O O Hf Hf O O O O O O O O Hf O Hf O Hf Hf O Hf O Hf O Hf O Hf Hf O Hf O O Hf O Hf Hf O O Hf O Hf O P O O O Ac O O P O Ac O P O O O O O Ac Ac P O O O", "tags": "111010100010011100000100100111111011000101011111000100100001010010110010122222112211112221212122112212111122211111121222122221212111212122211211111111111111111111111111", "positions_angstrom": [[2.14, 5.306, 10.008], [1.901, 8.042, 11.866], [9.752, 2.159, 11.613], [10.174, 3.996, 5.169], [5.716, 1.629, 11.662], [6.128, 1.006, 5.647], [5.534, 1.591, 10.047], [4.032, 7.667, 8.27], [0.287, 7.834, 7.485], [8.171, 8.088, 7.834], [5.011, 0.3, 12.292], [9.475, 1.37, 5.56], [5.433, 10.312, 6.541], [3.285, 4.257, 9.452], [9.804, 8.471, 9.808], [8.795, 10.136, 11.547], [9.619, 8.668, 8.235], [2.504, 10.096, 6.803], [2.319, 4.42, 5.547], [2.261, 8.677, 6.001], [0.765, 8.012, 5.94], [6.861, 7.065, 9.869], [1.303, 0.606, 6.43], [10.314, 9.224, 5.33], [8.42, 7.543, 11.888], [5.412, 8.695, 6.224], [7.575, 3.194, 5.471], [2.224, 5.13, 12.932], [4.647, 9.298, 11.806], [4.697, 4.522, 10.179], [6.888, 7.103, 11.485], [8.574, 1.201, 11.152], [10.264, 4.136, 9.76], [4.936, 7.294, 6.966], [5.089, 4.593, 11.762], [1.192, 4.024, 10.478], [6.409, 2.52, 7.773], [6.594, 1.3, 8.834], [6.242, 6.45, 7.413], [2.345, 2.961, 9.958], [8.523, 5.543, 8.393], [9.478, 8.707, 11.376], [10.264, 0.127, 6.214], [8.043, 1.207, 9.567], [1.181, 4.136, 12.124], [3.277, 8.696, 12.501], [6.354, 5.606, 11.926], [5.845, 8.218, 12.083], [9.132, 2.937, 5.877], [0.816, 5.0, 5.801], [6.099, 10.469, 8.024], [2.203, 7.986, 10.271], [6.217, 2.586, 6.148], [9.75, 4.507, 8.267], [1.746, 6.643, 12.673], [9.269, 3.171, 7.482], [0.504, 5.069, 7.399], [4.152, 6.164, 6.09], [0.719, 6.55, 5.237], [4.397, 9.358, 10.216], [3.755, 4.588, 6.32], [3.798, 5.176, 12.561], [2.544, 9.824, 8.395], [3.454, 4.271, 7.884], [0.439, 8.704, 12.102], [7.463, 6.754, 8.406], [5.196, 3.054, 12.262], [7.274, 1.66, 12.029], [3.888, 0.28, 6.4], [4.923, 3.544, 5.822], [3.275, 8.684, 9.276], [9.679, 10.195, 7.677], [0.464, 8.21, 20.759], [1.756, 2.982, 22.493], [9.531, 2.974, 22.688], [3.16, 8.224, 22.983], [1.789, 1.225, 24.444], [7.04, 1.226, 24.444], [9.165, 1.14, 18.854], [2.43, 3.335, 18.464], [9.524, 6.47, 22.692], [7.034, 4.725, 24.458], [0.064, 10.269, 19.445], [2.946, 4.739, 20.717], [9.276, 1.002, 16.809], [5.617, 9.685, 18.604], [8.407, 4.721, 22.983], [1.784, 4.722, 24.453], [-0.65, 1.219, 24.502], [7.802, 7.194, 18.605], [1.748, 6.468, 22.496], [5.65, 8.288, 20.694], [6.998, 6.468, 22.498], [6.904, 6.645, 20.391], [7.007, 2.984, 22.497], [9.531, 9.969, 22.684], [5.648, 1.112, 20.506], [2.766, 6.648, 18.799], [0.498, 2.973, 24.075], [7.037, 8.222, 24.448], [0.355, 4.75, 20.583], [4.596, 8.228, 24.513], [4.24, 8.117, 19.158], [6.905, 8.478, 17.236], [5.757, 5.811, 14.824], [7.692, 4.752, 20.638], [3.16, 4.725, 22.982], [5.749, 2.976, 24.08], [4.277, 9.973, 22.691], [5.29, 6.203, 19.341], [8.222, 1.142, 20.791], [8.069, 9.802, 18.714], [8.24, 8.249, 20.875], [-0.012, 2.525, 19.224], [0.184, 4.009, 16.398], [-0.654, 8.222, 24.508], [3.865, 4.88, 18.778], [4.6, 1.225, 24.505], [8.412, 8.22, 22.98], [4.593, 4.725, 24.512], [6.774, 9.965, 20.369], [3.166, 1.227, 22.979], [1.785, 8.222, 24.45], [5.744, 6.474, 24.083], [4.282, 2.977, 22.69], [6.767, 2.843, 20.351], [4.274, 6.476, 22.697], [9.615, 8.366, 19.247], [1.755, 9.972, 22.495], [1.418, 6.449, 20.354], [2.043, 3.619, 16.266], [7.758, 2.603, 18.674], [0.497, 9.969, 24.075], [2.987, 8.177, 20.89], [7.007, 9.972, 22.496], [1.502, 3.164, 20.338], [-0.657, 4.72, 24.509], [8.417, 1.221, 22.978], [5.747, 9.974, 24.077], [5.169, 3.43, 19.307], [4.995, 7.829, 17.092], [0.493, 6.469, 24.079], [2.913, 9.659, 18.808], [1.74, 9.839, 20.415], [-0.004, 6.628, 18.869], [7.189, 5.717, 15.38], [8.46, 1.285, 14.478], [1.29, 1.975, 14.774], [1.315, 10.466, 16.358], [3.679, 6.908, 15.302], [1.302, 8.134, 15.36], [3.055, 1.732, 16.336], [8.691, 10.808, 15.581], [3.005, 10.481, 14.466], [4.158, 1.238, 18.553], [3.488, 4.961, 16.766], [2.213, 0.86, 15.33], [7.456, 9.988, 15.949], [2.116, 4.775, 14.49], [-0.3, 8.75, 17.241], [7.552, 7.2, 15.806], [-0.674, 9.771, 15.038], [9.65, 3.282, 13.822], [9.197, 4.684, 18.206], [0.449, 9.16, 16.008], [8.181, 5.183, 14.335], [7.292, 4.854, 16.642], [2.547, 1.266, 20.69]]}, "run_times": ["melt and quench of 2 cells with the learned potential PET-MAD, 64 runs (168 atoms): 2,144 to 7,727 s each on 4 vCPUs (AMD EPYC, Intel Xeon).", "r²SCAN relaxation, 127 runs (168 atoms): 392 to 2,006 s each on 16 vCPUs (AMD EPYC, Intel Xeon).", "HSE06 single point, 4 runs (168 atoms): 931 to 1,715 s each on 16 vCPUs (AMD EPYC, Intel Xeon)."]}